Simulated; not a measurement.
{"formula": "SbAsTe3", "space_group": "Pnma", "property": "band gap under pressure", "method": {"name": "r²SCAN+rVV10, from cells of slightly less and more volume with the shape and atoms relaxed, at 0 K", "program": "dft", "known_error": "In our tests of r²SCAN on nine mostly stiff crystals without moments, the gap's dE/d ln V was on average 1.0 eV from the measured one and its dE/dP 7 meV per GPa, though a soft crystal's error per GPa can be many times that."}, "notes": ["Its molecules, chains or layers are only weakly bound to one another, so the modulus, and any slope per GPa, is rough.", "The slopes leave out spin–orbit coupling, which can change them.", "The remaining notes are on the crystal's structure and ground state.", "Without spin–orbit coupling, a narrow gap in r²SCAN+rVV10 of a compound of Sb, Te, Hg or Tl can be too wide as well as too narrow.", "With spin–orbit coupling a gap in r²SCAN+rVV10 is usually too narrow, so it needn't be nearer the real one than the gap without."], "caution": "The crystal's structure or ground state is in some doubt; see the notes after the results.", "values": {"gap_slope_with_pressure_meV_per_GPa": 57.7, "gap_slope_with_log_volume_eV": -1.36, "least_direct_gap_slope_with_log_volume_eV": -2.01, "hydrostatic_bulk_modulus_GPa": 23.6}, "structure": {"cell": {"a": 11.629, "b": 4.144, "c": 13.36}, "sites": [["Sb", "4c", 0.1664, 0.25, 0.0345], ["As", "4c", 0.0434, 0.25, 0.6205], ["Te", "4c", 0.1413, 0.25, 0.442], ["Te", "4c", 0.3241, 0.25, 0.2055], ["Te", "4c", 0.464, 0.25, 0.6371]], "relaxed_in": "r²SCAN+rVV10", "starting_structure": "a calculated one from the Alexandria database"}, "ground_state": {"method": "r²SCAN+rVV10", "program": "dft", "energy_above_hull_meV_per_atom": 31, "band_gap_eV": 0.49, "band_gap_with_spin_orbit_eV": 0.38, "magnetic_order": "none"}, "notes_on_the_results": {"notes": ["With 2% less and more volume (steps of 0.02 in ln V), and the shape and atoms relaxed, the pressure changes by +0.51 and −0.43 GPa, which is a bulk modulus of 23.6 GPa. Each 1% of volume changes a by −0.13%, b by 0.19% and c by 0.94%.", "The r²SCAN+rVV10 gap changes by +26 meV when squeezed and by −28 meV when stretched, so dE/d ln V is −1.36 eV and dE/dP is 57.7 meV per GPa.", "The least direct gap changes by +41 meV when squeezed and by −39 meV when stretched, so its dE/d ln V is −2.01 eV and its dE/dP is 85.1 meV per GPa.", "The remaining notes are on the crystal's structure and ground state.", "Another structure of this formula, one from Alexandria in space group Pnma too, whose strongest bonds, judged by their lengths, form chains, lies 20 meV per atom below the crystal.", "The ground state's band edges weren't searched for again with spin–orbit coupling, so its gap with that may be too wide."]}, "run_times": {"this_property": ["r²SCAN+rVV10 relaxation in a fixed cell, 6 runs (20 atoms, 72 k-points): from 20 s (1 step) to 66 s (4 steps) on 16 vCPUs, summing to 4.6 min.", "r²SCAN+rVV10 single point with band energies, 3 runs (20 atoms, 40 k-points, bands at 19 k-points): 18 to 23 s each on 16 vCPUs (Intel Xeon), summing to 60 s.", "Together these used 89 vCPU-minutes."]}}